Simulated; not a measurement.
{"formula": "ErFeO3", "space_group": "Pnma", "property": "relaxed structure and ground state", "method": {"name": "r²SCAN", "program": "our DFT code", "in_general": "The crystal is relaxed with density functional theory in our DFT code, a plane-wave PAW code, using r²SCAN, a meta-GGA functional, with spin. DFT starts from a learned potential's guess (PET-MAD or PET-OMat) where that lies near the starting structure, and from the starting structure too where the guess goes far. A few collinear magnetic orders are tried wherever a moment survives, and the relaxation keeps the starting symmetry unless such an order lowers it. All this is at 0 K, for perfectly ordered crystals, without zero-point energy, spin–orbit coupling, a Hubbard U or long-range dispersion forces.", "caveats": ["Holding 4f in the core leaves false steps in formation energy. Beyond La's own error against measurement, our sesquioxides in plain r²SCAN are bound too weakly by 0.4 eV for each Pr, 0.25 for Nd and 0.1 for Sm, and too strongly by up to 0.1 for Tb to Er and 0.2 for Tm.", "The steps are smaller in alloys. The energy above competing phases mostly cancels these steps. A frozen 4f shell overstates the lanthanides' contraction. In our r²SCAN tests against measured cells, insulators' volumes were typically 2% too large with Pr or Nd and 1 to 2% too small with Dy to Tm, against 0.5% too large with Y, La or Lu.", "Our PAW files hold the 4f electrons of Er in the core, as those of a trivalent ion, so its 4f moments and levels are left out unless a method treats that shell by name."]}, "notes": ["Er is calculated as trivalent, with its 4f electrons held in the core, so their moment and levels are left out. Its PAW file is pslibrary's, regenerated by Quantum ESPRESSO 7.5's atomic code with an added f projector that was set by agreement with VASP.", "Holding 4f in the core leaves false steps in formation energy. Beyond La's own error against measurement, our sesquioxides in plain r²SCAN are bound too weakly by 0.4 eV for each Pr, 0.25 for Nd and 0.1 for Sm, and too strongly by up to 0.1 for Tb to Er and 0.2 for Tm. Gd's and Lu's, with 4f in the valence, are 0.15 and 0.2 too weak on that scale. The steps are smaller in alloys. The energy above competing phases mostly cancels these steps. A frozen 4f shell overstates the lanthanides' contraction. In our r²SCAN tests against measured cells, insulators' volumes were typically 2% too large with Pr or Nd and 1 to 2% too small with Dy to Tm, against 0.5% too large with Y, La or Lu."], "structure": {"cell": {"a": 5.574, "b": 7.556, "c": 5.212}, "sites": [["Er", "4c", 0.0732, 0.25, 0.4786], ["Fe", "4a", 0, 0, 0], ["O", "4c", 0.4568, 0.25, 0.6184], ["O", "8d", 0.1935, 0.5603, 0.6905]], "relaxed_in": "r²SCAN", "starting_structure": "a measured one from the Crystallography Open Database", "before_relaxation": {"space_group": "Pnma", "cell": {"a": 5.582, "b": 7.591, "c": 5.263}, "sites": [["Er", "4c", 0.0691, 0.25, 0.4815], ["Fe", "4a", 0, 0, 0], ["O", "4c", 0.4594, 0.25, 0.6137], ["O", "8d", 0.1941, 0.5573, 0.691]]}}, "values": {"volume_Å3_per_atom": 10.98, "density_g_per_cm3": 8.2, "band_gap_eV": 1.64, "least_direct_gap_eV": 1.64, "magnetic_order_without_4f_moments": "antiferromagnetic", "net_spin_moment_without_4f_moments_μB_per_formula_unit": 0.0, "largest_atomic_spin_moment_without_4f_moments_μB": 3.8}, "measured": ["Measured at an unlisted temperature: a = 5.582 Å, b = 7.591 Å and c = 5.263 Å (Marezio et al., Acta Crystallographica B 26, 2008, 1970; COD 2107087). The relaxed volume is 1.6% smaller. In the measured cell, the relaxed fractional coordinates put every atom within 0.03 Å of its measured place."], "notes_on_the_results": {"notes": ["Relaxed ErFeO₃: space group Pnma, 20 atoms in the primitive cell, 10.98 Å³ per atom, 8.20 g/cm³", "Neighbours: Er has 8 O at 2.20 to 2.68 Å [1 more O at 3.18 Å]. Fe has 6 O (2 at 1.99, 2 at 2.00 and 2 at 2.03 Å) [FeO₆ octahedron]. O1 has 2 Fe at 2.00 Å and 2 Er at 2.20 and 2.26 Å. O2 has 2 Fe at 1.99 and 2.03 Å (143° apart) and 3 Er (1 at 2.25, 1 at 2.45 and 1 at 2.68 Å). The shortest Er–Fe distance is 3.04 Å, Er–Er 3.67 Å and Fe–Fe 3.78 Å.", "Formation energy: −2.856 eV per atom, from hcp Er (space group P6_3/mmc), ferromagnetic bcc Fe (space group Im-3m) and O₂ molecules.", "Magnetism: antiferromagnetic, with no net moment. Spins are opposed in all of the Fe–Fe pairs at 3.78 Å and in all at 3.82 Å. The spins form alternating (110) layers, 2.2 Å apart. The pairs that O bridges at over 140° are Fe–O–Fe at 3.78 Å (141°) and 3.82 Å (143°), all opposed. The moments within atomic spheres, whose radii are about 0.4 of each atom's shortest bond and so grow with it, are Fe ±3.80 μB. Er's 4f moment is left out, since its 4f electrons are held in the core.", "This is the lowest state found from 18 collinear starts. On the structure relaxed from parallel spins, rougher runs with fewer k-points give the states these energies in meV per Fe, by the share of Fe–Fe pairs that are opposed: this order (all at 3.79 Å, all at 3.83 Å and none at 5.24 Å), −270; half at 3.79 Å, all at 3.83 Å and none at 5.24 Å, −235; none at 3.79 Å, all at 3.83 Å and none at 5.24 Å, −197; all at 3.79 Å, half at 3.83 Å and none at 5.24 Å, −191; parallel, 0. With each relaxed and with the full k-points, this state lies 279 meV per Fe below parallel spins. The list leaves out further states, from −188 up.", "Band gap (r²SCAN): 1.64 eV, direct, at the zone-boundary point k = (0, 0.5, 0.5). Here k is in the reciprocal axes of the conventional cell."]}, "run_times": {"this_calculation": ["The learned potential PET-OMat, first guess at the structure, which DFT may not use (20 atoms): 5 s on 4 vCPUs (AMD EPYC).", "Our DFT code, r²SCAN single point, 5 runs (20 atoms): from 14 s (72 k-points, light settings) to 44 s (64 k-points, spin-polarised, light settings) on 4 vCPUs, summing to 2.7 min.", "Our DFT code, r²SCAN single point, 19 runs (spin-polarised): from 6 s (20 atoms, 72 k-points, light settings) to 52 s (40 atoms, 36 k-points, light settings) on 16 vCPUs, summing to 6.6 min.", "Our DFT code, r²SCAN relaxation, 2 runs (20 atoms, spin-polarised): 36 s (54 k-points, 8 steps) and 43 s (90 k-points, 7 steps) on 16 vCPUs (AMD EPYC).", "Our DFT code, r²SCAN single point with band energies, 2 runs (20 atoms, 200 k-points, spin-polarised): 20 s (bands at 10 k-points) and 39 s (bands at 101 k-points) on 16 vCPUs (AMD EPYC).", "Together these used 2.5 vCPU-hours."]}}